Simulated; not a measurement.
{"formula": "Eu3Au", "space_group": "Pnma", "property": "magnetic moments under pressure", "method": {"name": "r²SCAN, from cells of slightly less and more volume with the shape and atoms relaxed, at 0 K", "program": "dft", "known_error": "In our tests of r²SCAN on three strongly magnetic metals, the net moment's fall with pressure was within 12% of the measured one in two of them, but three times too small in YFe₂, and in 29 crystals whose d ln m/d ln V was 1 or more, another meta-GGA found no magnetic order in half, and typically differed by a factor of two in the rest."}, "notes": ["The values leave out spin–orbit coupling.", "The remaining notes are on the crystal's structure and ground state.", "r²SCAN puts Eu's filled 4f levels too high, which narrows the gap of a compound of divalent Eu or closes it, and its volume can be 5% too small.", "r²SCAN can choose the wrong magnetic order in a metal."], "values": {"log_moment_slope_with_log_volume": -0.01, "hydrostatic_bulk_modulus_GPa": 24.8}, "structure": {"cell": {"a": 7.786, "b": 10.22, "c": 6.909}, "sites": [["Eu", "4c", 0.0261, 0.25, 0.1402], ["Eu", "8d", 0.1755, 0.06, 0.6662], ["Au", "4c", 0.3796, 0.25, 0.9391]], "relaxed_in": "r²SCAN", "starting_structure": "a calculated one from the Materials Project"}, "ground_state": {"method": "r²SCAN", "program": "dft", "energy_above_hull_meV_per_atom": 0, "magnetic_order": "ferromagnetic"}, "notes_on_the_results": {"notes": ["With 2% less and more volume (steps of 0.02 in ln V), and the shape and atoms relaxed, in the same magnetic order, the pressure changes by +0.52 and −0.47 GPa, which is a bulk modulus of 24.8 GPa. Each 1% of volume changes a by 0.23%, b by 0.41% and c by 0.36%.", "The integral of the spin density's size, which is 5.70 μB per atom, changes by +0.01% when squeezed and by −0.02% when stretched, so d ln m/d ln V is −0.01. The net moment changes by +0.003 and −0.005 μB per formula unit."]}, "run_times": {"this_property": ["r²SCAN relaxation in a fixed cell, 8 runs (16 atoms, 180 k-points, spin-polarised): from 42 s (1 step) to 4.4 min (3 steps) on 16 vCPUs, summing to 13 min."]}}